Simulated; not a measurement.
{"step": "SiH3CH3* → SiH2CH3* + H*", "covered_by": "Cl*, 10 in the cell, or 6.3 a nm²", "face": "PtSi(011)", "about": "Part of a network of reactions for the thermal atomic layer deposition of PtSi on itself. The slab was cut from the crystal at rev-vdW-DF2's lattice (a = 5.657, b = 3.626, c = 5.967 Å), and is 8.2 Å thick, with its lowest 50% of atoms held and Si outermost. In rev-vdW-DF2 it had the lowest surface energy of 37 endings of 9 low-index faces that aren't polar, each in its smallest cell, at chemical potentials midway between those of the film's equilibria with its two neighbouring solids. In rev-vdW-DF2's tests of this slab with Cl, CO and an adatom, a finer k-mesh than the energies' moved an energy of adsorption by up to 0.02 eV (1.4%), and more held layers by 0.11 eV (9.7%), where the percentages are of those energies' mean size.", "method": "Plane-wave PAW DFT in our DFT code. rev-vdW-DF2 made the structures and vibrations, from starts that learned potentials proposed, and r²SCAN+rVV10, optB88-vdW and RPBE are single points on those structures. optB88-vdW is close kin to rev-vdW-DF2, so their agreement shows little. RPBE has no dispersion, so it binds large fragments too weakly, to the slab and to each other. A star marks what is adsorbed. Energies are electronic, with no zero-point energy unless they say so. PET-MAD ran with D3 dispersion. The slab is Pt48Si48, with its lowest 48 atoms held, in a cell of 1.58 nm² by 27.5 Å, with a dipole correction. Its k-mesh is 2×2 shifted for structures and 2×2 shifted for energies, which are extrapolated from a Gaussian smearing of 0.2 eV. Each energy had a search for lower electronic states. rev-vdW-DF2's also tested for a magnet, and the other methods have spin only where it found one. In a bond or a structure the slab's atoms are marked (s) and the layer's (l), and z is from the slab's highest atom under the layer alone. Atoms count as bonded within 1.22 times the sum of their covalent radii plus 0.1 Å, and hollows of different stacking aren't told apart. Wavenumbers are with the slab held still, so by the reduced mass the stretch of a bond to one of its atoms is too low, by up to about half where that atom is much the lighter. The layer is held still too, so the stretch of a heavy atom's bond to one of its light atoms can be several times too low. The layer's copies are spectators, and whatever the equation names is added to them. Every structure has that same count, which stay whole on the slab but are arranged anew, and its energy is taken against the layer alone, as its own search arranged it, which needn't be the lowest way. What is added can squeeze the spectators into the rest of a small cell, which can cost more than on a wide face at this coverage. Only a metal atom that is added, bare or in a complex, may bond to spectators, and not if one of its ligands is their like. Any other bond to one counts as another species, and so as another step. Whether such a layer would form, or last at a process's temperature, isn't tested here. Each reactant and product is at its lowest found, in a cell of its own with the whole layer. But SiH3CH3* was sought by landing the free molecule, so a lower form may lie behind a barrier. A path may pass through such a form, and the values still count from the given one.", "the_layer_alone_in_rev-vdW-DF2": {"copies_by_their_bonds": {"Cl to 1 Si": 8, "Cl to 1 Pt and 1 Si": 2}}, "search": "The learned potential PET-MAD began 18 scans and 40 guesses with the bonds half made, tried tops in 64 further arrangements of the spectators, and refined the lowest. DFT tried 3 of its lowest paths, and a lower one may exist. Moves between sites, of the spectators too, are taken to be faster than the step.", "known_errors": ["Against 15 barriers of small molecules on Ru, Rh, Ir and NiAl, derived from measurements (three are those of functionals that match molecular beams, one of them RPBE), the mean absolute error was 0.41 eV (46% of the mean size) in rev-vdW-DF2, 0.50 (55%) in r²SCAN+rVV10, 0.35 (39%) in optB88-vdW and 0.16 (18%) in RPBE. On average rev-vdW-DF2 put the 7 from the gas 0.56 eV (77%) too low, the 5 splittings on the surface 0.29 eV (31%) too low and the 3 recombinations 0.28 eV (22%) too high. In rev-vdW-DF2, 29 differences between them of over 0.2 eV (0.87 on average) were 58% off, and 86% had the right sign. So rev-vdW-DF2 missed our pass mark (0.2 eV and 25%, with differences under 50% off and 85% right in sign). RPBE met it. Trends between faces are barely tested. No measured case had a halogen, a precursor or a large ligand, or was on Mo or a silicide.", "That check is of clean faces. Among spectators only two values were checked, water's binding among O on Ru and CO's barrier to burning among O on Rh (with 0.44 of a layer, against the measured 0.5), and the mean absolute error was 0.18 eV (20% of the mean size) in rev-vdW-DF2, 0.33 (37%) in r²SCAN+rVV10, 0.18 (21%) in optB88-vdW and 0.27 (30%) in RPBE. These are too few for a pass.", "A lower arrangement may exist. A fragment that is no step's reactant has seldom had such a start.", "Of 161 random states and tops on covered faces, a search twice as long from another seed found one lower by over 0.1 eV for 29 (18%), by 1.12 eV at most, and only a higher one for 25. It found one for 1 of the 2 that had none.", "In 14 random cases with no spin in the narrower cells, VASP's r²SCAN+rVV10 gave the saddles' heights over their two ends within 0.008 eV of this program's on average (1.0% of their mean size), and 0.04 eV at worst."], "outcome": "The top is a saddle that was converged on DFT's forces, with a negative curvature along its mode. DFT relaxations from its two sides gave the structures before and after it. Those could stop at 0.05 eV/Å, so either may be a shelf and no true minimum.", "top_above_the_reactants_eV": {"covered": {"rev-vdW-DF2": 0.53, "r²SCAN+rVV10": 0.51, "optB88-vdW": 0.64, "RPBE": 1.2, "range": "0.69 eV, 96% of their mean size (0.13 eV without RPBE)"}, "clean": {"rev-vdW-DF2": 0.35, "r²SCAN+rVV10": 0.23, "optB88-vdW": 0.45, "RPBE": 0.42}}, "top_above_the_free_molecule_eV": {"covered": {"rev-vdW-DF2": 0.32, "r²SCAN+rVV10": 0.28, "optB88-vdW": 0.32, "RPBE": 1.41, "range": "1.13 eV, 194% of their mean size (0.04 eV without RPBE)", "signs": "agree"}, "clean": {"rev-vdW-DF2": 0.04, "r²SCAN+rVV10": -0.1, "optB88-vdW": 0.06, "RPBE": 0.59}}, "top_above_the_products_eV": {"covered": {"rev-vdW-DF2": 0.6, "r²SCAN+rVV10": 0.7, "optB88-vdW": 0.59, "RPBE": 0.46, "range": "0.24 eV, 41% of their mean size (0.11 eV without RPBE)"}, "clean": {"rev-vdW-DF2": 1.7, "r²SCAN+rVV10": 1.9, "optB88-vdW": 1.74, "RPBE": 1.74}}, "reaction_energy_eV": {"covered": {"rev-vdW-DF2": -0.06, "r²SCAN+rVV10": -0.19, "optB88-vdW": 0.05, "RPBE": 0.74, "range": "0.93 eV, 358% of their mean size (0.24 eV without RPBE)", "signs": "differ"}, "clean": {"rev-vdW-DF2": -1.36, "r²SCAN+rVV10": -1.66, "optB88-vdW": -1.3, "RPBE": -1.32}}, "rise_of_the_top_from_the_clean_face_eV": {"rev-vdW-DF2": 0.27, "r²SCAN+rVV10": 0.38, "optB88-vdW": 0.26, "RPBE": 0.82, "range": "0.56 eV, 129% of their mean size (0.12 eV without RPBE)", "signs": "agree"}, "rates": {"about": "By transition-state theory, at kT/h over the highest in free energy of the top and the two sides, with no tunnelling, diffusion or count of equivalent paths. Where two fragments meet, a constant is per site, and is to be multiplied by both coverages. The adsorbate's atoms vibrate harmonically on a rigid slab, with imaginary modes and those under 50 cm⁻¹ raised to that, which understates the entropy of what is loosely bound. They leave out the layer's own vibrations and the entropy of its arrangements.", "°C": [200, 300, 400], "forward": {"rev-vdW-DF2_zero_point_change_to_the_top_eV": -0.01, "rev-vdW-DF2_prefactor_over_the_top_at_300_°C_per_s": "4.1e+10", "log10_rate_constant_per_s": {"rev-vdW-DF2": [5.1, 6.0, 6.7], "r²SCAN+rVV10": [5.3, 6.2, 6.9], "optB88-vdW": [4.0, 5.1, 5.9], "RPBE": [-2.0, 0.2, 1.7], "range": [7.3, 6.0, 5.2], "range_without_RPBE": [1.3, 1.1, 1.0]}}, "backward": {"rev-vdW-DF2_zero_point_change_to_the_top_eV": -0.03, "rev-vdW-DF2_prefactor_over_the_top_at_300_°C_per_s": "6.7e+12", "log10_rate_constant_per_s": {"rev-vdW-DF2": [6.8, 7.9, 8.6], "r²SCAN+rVV10": [5.7, 7.0, 7.9], "optB88-vdW": [6.8, 7.9, 8.7], "RPBE": [8.3, 9.1, 9.7], "range": [2.6, 2.1, 1.8], "range_without_RPBE": [1.1, 0.9, 0.8]}}, "from_the_gas": {"about": "Of an ideal gas that is trapped at every collision, and then either leaves or takes this step, on 15 sites a nm². It assumes a free way to where the path begins, which may be a ready hole in the layer, so the real chance may be orders of magnitude lower.", "collisions_per_site_and_s_at_10_Pa": [12000.0, 11000.0, 10000.0], "log10_chance_per_collision_if_the_way_in_is_free": {"rev-vdW-DF2": [-8.2, -7.4, -6.9], "r²SCAN+rVV10": [-7.8, -7.1, -6.6], "optB88-vdW": [-8.2, -7.5, -6.9], "RPBE": [-19.9, -17.1, -15.1], "range": [12.1, 10.0, 8.5], "range_without_RPBE": [0.4, 0.4, 0.3]}}}, "in_rev-vdW-DF2": {"apart": {"SiH3CH3*": "it lies clear of the slab", "SiH2CH3*": "Si to 1 Pt", "H*": "H to 1 Pt"}, "along_the_path": {"before": {"eV_against_the_top_on_the_structures_mesh": -0.54, "parting_Si5–H7_Å": 1.49, "bonded": "it lies clear of the slab"}, "top": {"eV_against_the_top_on_the_structures_mesh": 0.0, "parting_Si5–H7_Å": 1.95, "bonded": "Si to 1 Pt; H to 1 Pt"}, "after": {"eV_against_the_top_on_the_structures_mesh": -0.1, "parting_Si5–H7_Å": 2.54, "bonded": "Si to 1 Pt; H to 2 Pt"}}, "at_the_top": {"bonds_to_the_slab_Å": {"Si5–Pt(s)": [2.62], "H7–Pt(s)": [1.66]}, "own_bonds_Å": {"C1–H2": 1.1, "C1–H3": 1.1, "C1–H4": 1.1, "C1–Si5": 1.89, "Si5–H6": 1.49, "Si5–H8": 1.49}, "bader_charge_e": 0.36, "bader_charges_e": {"C1": -0.71, "H2": 0.03, "H3": 0.02, "H4": 0.04, "Si5": 2.38, "H6": -0.63, "H7": -0.13, "H8": -0.65}, "work_function_eV": {"the_layer_alone": 5.53, "with_it": 5.2}, "wavenumbers_cm-1": "224i 102 126 206 216 250 300 500 558 670 701 713 844 853 911 1242 1402 1410 1776 2175 2199 2961 3037 3056", "to_the_nearest_spectators_Å": ["H6–Cl(l) 2.99", "H4–Cl(l) 3.03", "H8–Cl(l) 3.26"], "structure_Å": "C1 0.00 0.00 3.00; H2 -0.03 0.86 3.69; H3 -0.06 -0.93 3.59; H4 0.96 0.01 2.47; Si5 -1.53 0.08 1.90; H6 -2.38 1.21 2.38; H7 -0.41 -0.01 0.31; H8 -2.27 -1.21 1.93; Pt(s) -1.56 0.69 -0.65; Cl(l) -2.69 3.89 1.09; Cl(l) 3.83 -0.42 1.60; Cl(l) -4.70 -3.35 1.62"}}, "notes": ["The two faces' tops are bound in unlike ways, so their difference includes a change of path.", "In RPBE the reactant lies above the free molecule at this structure, so barriers and rates from that state mean little there."], "notes_on_the_results": {"doubts": ["SiH3CH3*, with the layer, moves an atom of the slab by about 0.77 Å, so it doesn't simply lie on the face as that was cut.", "SiH2CH3*, with the layer, moves an atom of the slab by about 0.88 Å, so it doesn't simply lie on the face as that was cut.", "H*, with the layer, moves an atom of the slab by about 0.88 Å, so it doesn't simply lie on the face as that was cut.", "The top, with the layer, moves an atom of the slab by about 0.77 Å, so it doesn't simply lie on the face as that was cut."]}, "run_times": ["a search for a fragment's layers with the learned potential PET-MAD (120 atoms): 2,849 s on 16 vCPUs (AMD EPYC).", "anneals by molecular dynamics, and relaxations with a learned potential, and not DFT (106 atoms): 111 s on one shared H100.", "relaxations with a learned potential, and not DFT (106 atoms): 1 s on one shared H100.", "rev-vdW-DF2 relaxation of a slab in our DFT code, 5 runs (106 atoms): 118 to 160 s each on 16 vCPUs (AMD EPYC).", "rev-vdW-DF2 single point on a slab in our DFT code, with a search for lower electronic states, 4 runs (106 to 114 atoms): 56 to 891 s each on 16 vCPUs (AMD EPYC, Intel Xeon).", "a search for a fragment's poses with the learned potential PET-MAD (104 atoms): 218 s on 16 vCPUs (AMD EPYC).", "a search for a step's saddles with the learned potential PET-MAD, 2 runs (104 to 114 atoms): 1,472 to 1,824 s each on 16 vCPUs (AMD EPYC).", "a search for a fragment's poses among spectators with the learned potential PET-MAD (114 atoms): 961 s on 16 vCPUs (Intel Xeon).", "rev-vdW-DF2 search for a saddle and its ends in our DFT code, with the learned potential PET-MAD choosing the steps (114 atoms): 1,084 s on 16 vCPUs (AMD EPYC).", "r²SCAN+rVV10 single point on a slab in our DFT code, with a search for lower electronic states, 2 runs (106 to 114 atoms): 271 to 319 s each on 16 vCPUs (AMD EPYC, Intel Xeon).", "optB88-vdW single point on a slab in our DFT code, with a search for lower electronic states, 2 runs (106 to 114 atoms): 64 to 74 s each on 16 vCPUs (AMD EPYC).", "RPBE single point on a slab in our DFT code, with a search for lower electronic states, 2 runs (106 to 114 atoms): 40 to 48 s each on 16 vCPUs (AMD EPYC).", "rev-vdW-DF2 force constants of an adsorbate by finite differences in our DFT code, 2 runs (114 atoms): 705 to 2,053 s each on 16 vCPUs (AMD EPYC, Intel Xeon)."]}